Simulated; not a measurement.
{"formula": "RbCuMgF6", "space_group": "Imma", "property": "magnetic ordering temperature, exchange couplings and magnons", "method": {"name": "r²SCAN fit to collinear orders' energies, with a classical Monte Carlo", "program": "The DFT code and UppASD 6.0.2", "known_error": "Our tests had too few crystals with such spins to give its error."}, "notes": ["The couplings are from the energies of collinear orders, with the relaxed crystal held. 14 runs were made, in cells of up to 36 atoms. The k-meshes have 24 to 48 points.", "The Curie–Weiss temperature is much rougher than an ordering temperature, and can have the wrong sign where couplings compete.", "With the same couplings, quantum spins S would have mean-field and Curie–Weiss temperatures (S + 1)/S times as large as these classical ones.", "The remaining notes are on the crystal's structure and ground state.", "r²SCAN can choose the wrong magnetic order, or give one to a crystal that really has none."], "caution": "Some of these results are doubtful; see the notes after them.", "values": {"neel_temperature_K": null}, "structure": {"cell": {"a": 7.114, "b": 7.166, "c": 10.128}, "sites": [["Rb", "4e", 0, 0.25, 0.6131], ["Cu", "4a", 0, 0, 0], ["Mg", "4c", 0.25, 0.25, 0.25], ["F", "4e", 0, 0.25, 0.3247], ["F", "4e", 0, 0.25, 0.94], ["F", "16j", 0.1897, 0.0454, 0.1237]], "relaxed_in": "r²SCAN", "starting_structure": "a calculated one from the Alexandria database"}, "ground_state": {"method": "r²SCAN", "program": "dft", "energy_above_hull_meV_per_atom": 0, "magnetic_order": "antiferromagnetic"}, "notes_on_the_results": {"notes": ["This fit gave KCuF₃ five times its measured temperature, so with spins on Cu none of the figures below is given as a value.", "They are fitted to E = −Σ J e·e over pairs of unit vectors, so a positive J favours parallel spins. There are 6 couplings, out to 7.2 Å, which take in those of longer bonds. Of the couplings, 3 are too small to tell from none, and taken as none. The fit misses the energies by 0.07 meV per spin, where those energies span 80 meV per spin. The spins are Cu 2.0 μB, by the orders' net moments.", "The chief couplings in meV, each with the first atom's number of such neighbours and how their spins lie: Cu–Cu −38.3 (2 at 3.58 Å, opposed), −0.8 (4 at 6.19 Å, opposed), −0.7 (2 at 7.17 Å, parallel).", "All of one atom's couplings add up to: Cu +78.3 meV. In such a sum each counts as positive where it favours this order. In the model, parallel spins lie 80 meV per spin above this order, with the structure held.", "In the model this order is stable against every small turn, so no spiral, canting or other order lies lower.", "In a classical Monte Carlo (UppASD) it orders at 79 K, against 303 K in mean field. The Curie–Weiss temperature is −314 K for these classical spins.", "Magnons, by UppASD's linear spin-wave theory without anisotropy: their band is 77 meV wide, and long waves travel at 41 km/s in the fastest direction and 8.6 in the slowest.", "The remaining notes are on the crystal's structure and ground state.", "Without a U, the gap in r²SCAN of a compound with moments on an open d shell can be several times too narrow."]}, "run_times": {"this_property": ["r²SCAN single point, 2 runs (18 atoms, 48 k-points, spin-polarised): 12 to 14 s each on 4 vCPUs (Intel Xeon).", "r²SCAN single point, 12 runs (36 atoms, 24 k-points, spin-polarised): 8 to 36 s each on 16 vCPUs (Intel Xeon), summing to 3.4 min.", "UppASD, classical Heisenberg Monte Carlo temperature scan with the model's ground state and spin waves (2 spins and 8 couplings per cell, supercells of some thousands of spins): 21 s on 16 vCPUs (AMD EPYC).", "Together these used 62 vCPU-minutes."]}}